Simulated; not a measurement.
{"formula": "TiPO4", "space_group": "Cmcm", "property": "vacancy", "of": {"defect": "O vacancy", "site": ["O", "8f", 0, 0.2423, 0.0541], "charge": 0}, "method": {"name": "r²SCAN+U (U = 1.4 eV on Ti) supercell, relaxed in a fixed cell", "program": "dft", "known_error": ""}, "notes": ["It is in an antiferromagnetic supercell of 96 atoms that repeats every 11.0 Å.", "With a U, the energy of elemental O has a shift that is fitted to measured formation enthalpies.", "In the compound the chemical potential of O is at most its element's, and wherever it is lower, the vacancy costs less by as much.", "Only the neutral defect was calculated, though in a crystal with a gap a charged one may cost less.", "An element's sites are numbered in the order in which the structure lists them.", "The remaining notes are on the crystal's structure and ground state.", "r²SCAN+U can choose the wrong magnetic order, or give one to a crystal that really has none.", "A U can give moments to a compound with one d electron that really has none, as it does the metal SrVO₃, and VO₂, whose ions really pair."], "caution": "Some of these results are doubtful; see the notes after them.", "structure": {"cell": {"a": 5.305, "b": 7.932, "c": 6.434}, "sites": [["Ti", "4a", 0, 0, 0], ["P", "4c", 0, 0.3496, 0.25], ["O", "8f", 0, 0.2423, 0.0541], ["O", "8g", 0.2411, 0.4617, 0.25]], "relaxed_in": "r²SCAN+U (U = 1.4 eV on Ti)", "starting_structure": "a measured one from the Crystallography Open Database"}, "values": {"formation_energy_with_its_atom_put_in_its_element_eV": 4.95, "element_as": "O₂'s fitted energy", "change_of_net_moment_muB": 0.0}, "ground_state": {"method": "r²SCAN+U", "program": "dft", "energy_above_hull_meV_per_atom": 0, "magnetic_order": "antiferromagnetic"}, "notes_on_the_results": {"notes": ["Of the sites that DFT relaxed, the cheapest is O1.", "Relaxing moves the nearest atom, P, by 0.23 Å inwards.", "The crystal's gap in r²SCAN+U is 2.18 eV, and the vacancy leaves no level deep in it, and no free electrons or holes. Its empty levels lie down to about 0.3 eV under the conduction band, and its filled levels lie in the valence band or near it, so any electrons that it frees lie that low, which doesn't rule out a deep donor.", "Taken as a simple anion's, the vacancy frees two electrons. A U can hold them on single atoms, so relaxations were started with them on chosen atoms, and with none chosen. In the lowest, no single atom with a U takes up much of them. Every start ended in that state. Other placements may be lower.", "A learned potential (PET-OMat) gave DFT its first guesses, and found no other low minimum by pushing the atoms around this vacancy. Also relaxed: O2, 0.67 eV higher (its largest move is P's 0.20 Å); another O2, 0.68 eV higher (its largest move is P's 0.19 Å)."]}, "run_times": {"this_property": ["The learned potential PET-OMat, relaxations of a supercell with a vacancy (95 atoms, 3 defect positions): 2.6 min on 16 vCPUs (AMD EPYC).", "r²SCAN+U relaxation in a fixed cell, 10 runs (9 k-points, spin-polarised): from 1.7 min (96 atoms, 5 steps) to 4.6 min (95 atoms, 5 steps) on 16 vCPUs, summing to 33 min.", "r²SCAN+U single point (24 atoms, 36 k-points, spin-polarised): 27 s on 4 vCPUs (Intel Xeon).", "r²SCAN+U single point, 3 runs (spin-polarised): from 9 s (24 atoms, 64 k-points) to 2.6 min (95 atoms, 16 k-points) on 16 vCPUs (Intel Xeon), summing to 5.3 min.", "Together these used 11 vCPU-hours.", "Its runs, timed or not, include those on the perfect crystal, but not any shared ones behind its element's energy."]}}